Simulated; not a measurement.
{"formula": "Pu2Rh2In", "space_group": "P4/mbm", "property": "magnetic ground state among collinear orders", "method": {"name": "r²SCAN", "program": "dft", "known_error": "On compounds of Ce, Yb and the actinides in our tests, it told rightly whether a magnet has a net moment or is an antiferromagnet in 29 of 41, and gave moments to 30 of 43 that have no magnetic order."}, "notes": ["The moments are spins alone, and a site's is that within a sphere whose radius is about 0.4 of its atom's shortest bond.", "The values with spin–orbit coupling rest on a further run, with no atom moved and the spins started along c. All the others leave it out.", "The polarisation is averaged over about 0.1 eV.", "A partly filled 5f shell has several states in r²SCAN, and a calculation can end in one that is up to 0.1 eV per atom above the lowest, with another gap and another ranking of the magnetic orders. In our tests, r²SCAN's volumes for metals with moments on plutonium ran from 6% too small to 10% too large.", "The moments on plutonium are the spins alone, without the orbital moment, which opposes the spin and is usually as large or larger. The real moments on plutonium, and their order, may be quite different, and in many such metals they vanish. With five 5f electrons plutonium's real moment is about 1 μB at most, and with six it is zero, so a larger spin here doesn't mean a larger real moment.", "DFT can miss strong correlation in the 5f bands of plutonium, so the real states at the Fermi level may be quite different.", "r²SCAN can give a metal moments that are too large, or that the real one lacks, and can choose the wrong order."], "caution": "Some of these results are doubtful; see the notes after them.", "structure": {"cell": {"a": 7.549, "c": 3.739}, "sites": [["Pu", "4g", 0.1705, 0.6705, 0], ["Rh", "4h", 0.3638, 0.8638, 0.5], ["In", "2b", 0, 0, 0.5]], "relaxed_in": "r²SCAN", "starting_structure": "a calculated one from the Materials Project"}, "values": {"magnetic_order": "ferromagnetic", "kind_of_order_is_decided_in_this_method": false, "net_moment_μB_per_formula_unit": 9.88, "magnetisation_T": 1.08, "site_moments_μB": {"Pu": 4.63, "Rh": -0.26}, "spin_polarisation_at_fermi_level_percent": 65, "with_spin_orbit": {"sizes_of_spin_moments_μB": {"Pu": 4.33, "Rh": 0.24}, "net_spin_moment_μB_per_formula_unit": 9.23}, "without_it_on_the_same_k_points": {"sizes_of_spin_moments_μB": {"Pu": 4.63, "Rh": 0.26}, "net_spin_moment_μB_per_formula_unit": 9.89}, "list_of_orders_from_another_structure_or_filling": [{"order": "spins opposed in all of the Pu–Pu pairs at 3.65 Å, all at 3.79 Å and all at 5.56 Å", "energy_meV_per_magnetic_atom": -26}, {"order": "spins opposed in all of the Pu–Pu pairs at 3.65 Å, none at 3.79 Å and all at 5.56 Å", "energy_meV_per_magnetic_atom": -21}, {"order": "spins opposed in all of the Pu–Pu pairs at 3.65 Å, all at 3.79 Å and none at 5.56 Å", "energy_meV_per_magnetic_atom": -19.3}, {"order": "spins opposed in all of the Pu–Pu pairs at 3.65 Å, none at 3.79 Å and none at 5.56 Å", "energy_meV_per_magnetic_atom": -12.9}, {"order": "parallel spins", "energy_meV_per_magnetic_atom": 0}]}, "ground_state": {"method": "r²SCAN", "program": "dft", "energy_above_hull_meV_per_atom": 0}, "notes_on_the_results": {"notes": ["By their coarse meshes of k-points, the list's energies can be several meV off.", "One compound that might be among its lowest competing phases, Pu₅Rh₄ (from the Materials Project, space group Pnma, with 36 atoms in its primitive cell), went uncalculated, so the energy above the hull may be too low.", "The magnetic order is undecided, since an order that lay near or below parallel spins in rougher runs has no final run on this structure. The values are for the lowest that has one. The opposed moments on Rh are too small to count in the order's name, and over 0.5 μB they would make it ferrimagnetic.", "This is the lowest state found from 11 collinear starts. The list's distances and energies, per Pu, are from rougher runs with fewer k-points, on the structure to which parallel spins first relaxed. With the two compared states relaxed and with the full k-points, the best other state lies 8.0 meV per Pu higher. The list leaves out further states, from −2.3 up.", "Parallel spins gain 41 meV per Pu by a distortion that changes the crystal's symmetry, to which an opposed order led. Much of that gain may come from another filling of the f orbitals, and not from the atoms' moves.", "Another order, which lay 19.3 meV per Pu below parallel spins in the rougher runs, has no final run on this state's structure. So their lead may be smaller.", "The list is from before parallel spins gained 41 meV per Pu, so its differences hold much of that gain, and aren't couplings of the spins.", "Spin–orbit coupling takes the ground state's density of states at the Fermi level from 1.26 to 1.63 per eV per atom. So large a change may come from a sharp peak, and is then unreliable."]}}